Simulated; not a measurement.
{"formula": "BeZnSi2As4", "space_group": "I-4", "property": "point defect", "of": {"defect": "Zn vacancy"}, "method": {"name": "DD-RSH-CAM supercell at one k-point, with the atoms held where r²SCAN left them after a search in PBEsol, and corrected for its size", "program": "VASP 6.6.1, with our DFT code for the band gap and the permittivities, and pydefect 0.10.1 for the correction", "known_error": "This sort of defect wasn't checked systematically, but donors' levels deeper than 0.1 eV were 0.4 eV from measured ones on average, and anion vacancies' 0.2 eV."}, "notes": ["Charges from +2 to −2 were calculated, in a supercell of 48 atoms whose images lie 10.2 Å apart. There, at one mean-value k-point, away from Γ, VASP relaxed eleven defect structures with PBEsol, and then, with r²SCAN, the best at each charge that the defect held. A relaxation stops, often at its first step in the second functional, once it is predicted to gain under 4 meV more in the first or 8 meV in the second, and that gain is counted. One that runs out of steps may have up to 50 meV left. The size correction (after Kumagai and Oba) uses a static permittivity of 11.5 to 11.7 by axis.", "VASP then ran DD-RSH-CAM on four of the defect's structures and on the perfect cell, with the atoms held. Those are the states that were stable in r²SCAN or might become so, and the hybrid hasn't tested any other charge. The valence-band top is the perfect cell's highest level, moved by r²SCAN's step from its k-point to the true top, and the gap of 1.8 eV is DD-RSH-CAM's by our DFT code. DD-RSH-CAM's share of exact exchange falls from 100% at short range to 10% at long range, which is the inverse of the crystal's electronic permittivity, and is half way between at 0.4 Å.", "At a charge of 0 or above, the vacancy's holes can bond the anions around it in many ways. So further starting structures brought those anions together, or moved one towards the empty site. The most promising new structures, if any, were also relaxed in r²SCAN, and count where it finds them clearly lower. A still lower one isn't ruled out.", "The remaining notes are on the crystal's structure and ground state.", "The gap in r²SCAN is typically 20 to 30% too narrow, by our tests."], "caution": "Some of these results are doubtful; see the notes after them.", "values": {"host_band_gap_eV": 1.76, "stable_charges": null, "transition_levels": [{"charges": "+2/-1", "above_valence_band_eV": null, "below_conduction_band_eV": null}, {"charges": "-1/-2", "above_valence_band_eV": null, "below_conduction_band_eV": null}]}, "structure": {"cell": {"a": 5.464, "c": 10.814}, "sites": [["Be", "2a", 0, 0, 0], ["Zn", "2c", 0, 0.5, 0.25], ["Si", "2b", 0, 0, 0.5], ["Si", "2d", 0, 0.5, 0.75], ["As", "8g", 0.2374, 0.248, 0.8802]], "relaxed_in": "r²SCAN", "starting_structure": "a calculated one from the Open Quantum Materials Database"}, "ground_state": {"method": "r²SCAN", "program": "our DFT code", "energy_above_hull_meV_per_atom": 10, "magnetic_order": "none"}, "notes_on_the_results": {"notes": ["A carrier is widely spread in the hybrid. In so small a cell its exchange with itself and the size correction then make its level too deep, so that isn't settled. In our tests such acceptors came out 0.15 to 0.35 eV deeper than measured.", "As the Fermi level rises through the gap, the defect's charge seems to go from +2 to −1, then −2. (+2/−1) isn't settled: at a charge of 0, a further hole may well be held like the one before it, but this method can't show by how much. The charge of +2 may not be stable at all, since the state at a charge of 0 may lie lower. (−1/−2) isn't settled, and came out 0.76 eV above the valence-band top and 1.00 eV below the conduction-band bottom.", "Counting from the valence-band top, the study from r²SCAN's energies, in HSE06's gap of 1.8 eV, has (+2/−1) at 0.12 eV; (−1/−2) shallow, about 0.2 eV from the valence-band top by a hydrogen-like model. That puts (+2/−1) 1.64 eV below HSE06's conduction-band bottom.", "At a charge of −2, its 4 nearest As (at first 2.42 Å away) move about 0.2 Å inwards. At a charge of −1, with one unpaired electron and 38% of the atoms' spin on two As, its 4 nearest As (at first 2.42 Å away) move about 0.25 Å inwards. At a charge of +2, one As atom nearby moves 2.2 Å, into the empty site, and then has 3 As at 2.50 Å.", "At a charge of −1 a carrier has a wide orbital, which in so small a cell gains up to 0.18 eV too much by exchange with itself, so it may be bound that much less.", "These further numbers aren't settled. By DD-RSH-CAM's own states, at +2, +1, −1 and −2, (+2/−1) lies 0.09 eV above the valence-band top. The energy of so spread a hole depends on the cell. At its one k-point, the perfect crystal's highest filled level lies 0.17 eV below the valence-band top, and the hole gains up to 0.18 eV by exchange with itself.", "At a charge of +2 it has in effect become As on Zn's site beside a vacancy of As. No barrier to that change was calculated, so a plain vacancy may persist, with other levels. Only the nearest neighbours are listed, so longer bonds may be left out."]}, "run_times": {"this_property": ["Our DFT code, r²SCAN DFPT permittivity and Born charges with their ground state (8 atoms, 128 k-points, 432-point k-mesh for the density and further k-points of its own for the field's response): 45 s on 16 vCPUs (AMD EPYC).", "Our DFT code, RPA@r²SCAN dielectric matrix at one q-point with its ground state (8 atoms, 4 k-points, 673 empty bands, 150 eV screening cutoff): 11 s on 16 vCPUs (AMD EPYC).", "Our DFT code, DD-RSH-CAM single point (8 atoms, 5×5×5 k-mesh): 71 s on 16 vCPUs (AMD EPYC).", "Our DFT code, DD-RSH-CAM's screened stand-in single point with band energies (8 atoms, 5×5×5 k-mesh, bands at 4 k-points): 2.1 min on 16 vCPUs (AMD EPYC).", "Our DFT code, r²SCAN single point (8 atoms, 75 k-points): 8 s on 4 vCPUs (AMD EPYC).", "Our DFT code, HSE06 single point with band energies (8 atoms, 5×5×5 k-mesh, bands at 4 k-points): 80 s on 16 vCPUs (AMD EPYC).", "Our DFT code, r²SCAN single point with band energies (8 atoms, 128 k-points, bands at 4 k-points): 11 s on 4 vCPUs (AMD EPYC).", "Our DFT code, r²SCAN DFPT Γ-point phonons, permittivity and Born charges with their ground state (8 atoms, 128 k-points, 432-point k-mesh for the density and further k-points of its own for the field's response): 55 s on 16 vCPUs (AMD EPYC).", "pydefect, finite-size charge corrections, 12 runs: 2 to 3 s each on 4 vCPUs (AMD EPYC), summing to 34 s.", "Its runs, timed or not, include those on the perfect crystal, and the semilocal search for the defect's structures."]}}